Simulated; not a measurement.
{"molecule": "Ni(NMe2)2", "what": "The cross section and rate for the ionisation of bis(dimethylamido)nickel by electrons, with its polarisability, in the gas", "formula": "C4H12N2Ni", "ligands": {"NMe2": "dimethylamido"}, "about": "Each species is calculated as one molecule in vacuum, in its lowest form found. Molecules are chosen to fill series, and some have never been made.", "series": ["The ions of M(NMe2)2, in the gas", "The ions of NiX2, in the gas"], "method": {"structure": "The lowest form found of the neutral, a triplet, from starts that the learned potential OrbMol-v2 proposed. It was relaxed in ωB97X-D3(BJ), in PySCF.", "cross_section": "The binary-encounter-Bethe (BEB) model of Kim and Rudd (Phys. Rev. A 50, 3954), a formula with no fitted constant, on the binding and kinetic energies of Hartree–Fock orbitals from PySCF 2.15.1. Those are in def2-TZVP. The level with the largest share (60%) of the orbital that ωB97X-D3(BJ)'s ion lacks is moved to ωB97M-V's vertical ionisation energy, as is any that lies above that, and the others keep Hartree–Fock's energies, which are often too deep. The rates depend strongly on those levels, so they're rougher than the peak. It's the total over all the ions that a collision gives, but leaves out excitation followed by autoionisation. Orbitals of like energies are listed together. Atoms beyond Ne have that basis uncontracted, and SBKJC core potentials, after Huo and Kim (Chem. Phys. Lett. 319, 576). Ionisation from those cores is left out.", "on_G₀W₀'s_levels": "The same sum, on ωB97X-D3(BJ)'s orbitals in that basis, with their binding energies from PySCF's G₀W₀ (density-fitted, by analytic continuation), and with no level moved. Each estimates a band of the photoelectron spectrum, without spin–orbit coupling, though beyond about 20 eV a real band often breaks up into satellites. Levels that DFT puts deeper than 40 eV only keep DFT's energies, and are marked so. A level's make-up is Löwdin's, in the free atoms' orbitals. Each spin has levels of its own, which only roughly stand for the ion's multiplets.", "dipole_and_polarisability": "ωB97M-V without its VV10 term, in PySCF, with all electrons in x2c-TZVPPall and diffuse functions. The polarisability is the electronic part alone, from the dipole in small static fields."}, "checks_against_measurements": ["On 1 measured peak cross section of a transition metal's compound, BEB on Hartree–Fock's levels is off by 0.30 Å² (2.0%), but that is too few to judge. BEB on G₀W₀'s levels is off by 9.7%.", "The rates, and the cross sections away from the peak, aren't checked.", "On 23 measured first photoelectron bands of transition metals' compounds (mostly closed shells), G₀W₀ is off by a mean of 0.25 eV (2.6%) and at most 0.7 eV, which passes the limit of 5% that was set beforehand. Their deeper levels aren't checked.", "On 16 measured polarisabilities (of hydrides, halides, three metallocenes and OsO4), ωB97M-V is off by a mean of 0.31 Å³ (3.6%), which passes the limit of 6% that was set beforehand, as do its trends. It had no case like this one, so this counts as unchecked."], "doubts": ["Some of these results are doubtful; see the notes after them."], "vertical_ionisation_energy_eV": {"ωB97M-V": 6.87, "PBE0-D3(BJ)": 6.72, "r²SCAN-D4": 6.56, "B2GP-PLYP-D3(BJ)": 6.29, "CCSD(T)": 6.84}, "Hartree–Fock_orbitals_[binding_eV,kinetic_eV,electrons]": [[8.5, 51.8, 1, "moved to the ionisation energy"], [8.7, 38.4, 1], [8.9, 44.0, 1], [9.2, 39.6, 1], [11.7, 43.7, 2], [11.9, 55.8, 1], [12.3, 66.7, 1], [13.5, 37.6, 2], [13.6, 33.8, 2], [14.2, 27.4, 4], [15.1, 86.5, 1], [15.4, 55.5, 1], [15.6, 138.2, 1], [15.8, 33.6, 2], [16.2, 33.4, 1], [16.3, 26.0, 3], [16.4, 64.6, 1], [16.4, 238.6, 1], [16.6, 28.3, 2], [17.7, 87.9, 1], [17.7, 184.3, 1], [18.6, 246.1, 1], [18.8, 191.2, 1], [19.3, 224.2, 1], [19.9, 200.8, 1], [20.7, 242.6, 1], [22.0, 39.7, 2], [22.4, 45.0, 1], [22.9, 74.5, 1], [25.4, 37.1, 4], [31.6, 47.3, 4], [86.0, 125.8, 3], [92.9, 127.6, 3], [132.6, 66.3, 1], [138.4, 67.0, 1], [305.8, 436.0, 8], [421.9, 601.9, 4]], "BEB_cross_section_Å²": {"8 eV": 0.13, "10 eV": 0.596, "12 eV": 1.27, "15 eV": 2.74, "20 eV": 6.37, "30 eV": 12.0, "50 eV": 17.0, "70 eV": 18.3, "100 eV": 18.1, "200 eV": 14.9, "500 eV": 9.11, "1000 eV": 5.64}, "its_peak": {"eV": 80, "Å²": 18.4}, "BEB_rate_coefficient_for_Maxwellian_electrons_m³_per_s": {"kT = 2 eV": {"value": 7.6e-16, "with_the_methods'_highest_and_lowest_ionisation_energies": [7.6e-16, 9.5e-16]}, "kT = 3 eV": {"value": 4.6e-15, "with_the_methods'_highest_and_lowest_ionisation_energies": [4.6e-15, 5.1e-15]}, "kT = 5 eV": {"value": 2.5e-14, "with_the_methods'_highest_and_lowest_ionisation_energies": [2.5e-14, 2.7e-14]}, "kT = 10 eV": {"value": 1.2e-13, "with_the_methods'_highest_and_lowest_ionisation_energies": [1.2e-13, 1.3e-13]}}, "on_G₀W₀'s_levels": {"G₀W₀_levels_[binding_eV,kinetic_eV,electrons,make-up]": [[7.3, 73.7, 1, "71% N 2p"], [7.4, 39.2, 1, "76% N 2p"], [8.4, 41.5, 1, "74% N 2p, 20% H 1s"], [8.6, 93.7, 1, "45% N 2p, 37% Ni 3d"], [9.0, 199.1, 1, "81% Ni 3d"], [9.7, 113.4, 1, "33% Ni 3d, 27% Ni 4s"], [10.0, 140.6, 2, "50% Ni 3d, 29% N 2p"], [10.0, 221.8, 1, "88% Ni 3d"], [10.7, 239.2, 1, "99% Ni 3d"], [10.8, 46.1, 1, "57% N 2p"], [11.0, 213.9, 2, "84% Ni 3d"], [11.9, 209.6, 1, "84% Ni 3d"], [12.2, 70.7, 1, "29% C 2p, 24% N 2p"], [12.9, 34.0, 2, "52% C 2p, 33% H 1s"], [12.9, 37.7, 1, "52% C 2p, 35% H 1s"], [12.9, 48.4, 1, "49% C 2p, 35% H 1s"], [13.2, 133.7, 1, "50% Ni 3d, 27% C 2p"], [13.5, 28.2, 4, "59% C 2p, 38% H 1s"], [14.8, 35.2, 2, "48% C 2p, 29% N 2p"], [14.8, 48.8, 1, "43% C 2p, 28% N 2p"], [15.0, 57.2, 1, "41% C 2p, 27% N 2p"], [15.1, 27.0, 3, "53% C 2p, 26% H 1s"], [15.2, 41.4, 1, "46% C 2p, 21% H 1s"], [15.5, 28.7, 2, "50% C 2p, 25% H 1s"], [15.8, 36.5, 1, "41% C 2p, 28% N 2p"], [15.9, 53.4, 1, "35% C 2p, 29% N 2p"], [19.7, 41.6, 3, "31% H 1s, 23% C 2p"], [19.9, 46.2, 1, "30% H 1s, 22% C 2s"], [22.6, 38.1, 4, "48% C 2s, 32% H 1s"], [27.0, 47.9, 4, "44% N 2s, 28% C 2s"], [73.4, 125.3, 3, "100% Ni 3p", "DFT's"], [75.4, 126.1, 2, "100% Ni 3p", "DFT's"], [76.7, 126.8, 1, "99% Ni 3p", "DFT's"], [114.4, 65.9, 1, "99% Ni 3s", "DFT's"], [116.7, 66.4, 1, "99% Ni 3s", "DFT's"], [279.9, 435.5, 8, "99% C 1s", "DFT's"], [391.3, 601.4, 4, "100% N 1s", "DFT's"]], "BEB_cross_section_Å²": {"8 eV": 0.122, "10 eV": 0.751, "12 eV": 1.67, "15 eV": 3.6, "20 eV": 8.01, "30 eV": 14.4, "50 eV": 19.9, "70 eV": 21.3, "100 eV": 21.1, "200 eV": 17.5, "500 eV": 10.8, "1000 eV": 6.71}, "its_peak": {"eV": 80, "Å²": 21.4}, "BEB_rate_coefficient_for_Maxwellian_electrons_m³_per_s": {"kT = 2 eV": 9.7e-16, "kT = 3 eV": 5.8e-15, "kT = 5 eV": 3.2e-14, "kT = 10 eV": 1.5e-13}, "agreement": "Its first level, at 7.34 eV, is 7% above ωB97M-V's vertical ionisation energy without its spin–orbit shift. Its peak is 16% above that on Hartree–Fock's levels, and its rate at kT = 3 eV is 28% above theirs."}, "in_ωB97M-V": {"dipole_moment_D": 0.0, "mean_polarisability_Å³": 17.6}, "atoms_in_ωB97X-D3(BJ)_Å": "Ni 0.000 0.000 0.000; C 1.441 2.460 0.201; N 0.893 1.417 -0.635; C 1.142 1.646 -2.039; H 1.010 3.454 -0.040; H 1.235 2.259 1.265; H 2.541 2.547 0.085; H 0.711 0.836 -2.652; H 2.228 1.692 -2.265; H 0.698 2.600 -2.390; C -1.115 -1.668 2.038; N -0.893 -1.418 0.632; C -1.471 -2.441 -0.209; H -0.671 -2.632 2.362; H -2.195 -1.709 2.286; H -0.664 -0.873 2.654; H -2.569 -2.519 -0.072; H -1.285 -2.224 -1.274; H -1.045 -3.443 0.006", "notes_on_the_results": {"doubts": ["The methods disagree on the spin of Ni(NMe2)2: the singlet is lower in r²SCAN-D4, by up to 0.10 eV. The relaxed Ni(NMe2)2 is taken as the triplet in every method.", "In ωB97M-V, Ni(NMe2)2⁺ at the neutral's structure is a mixture of spins (⟨S²⟩ is 1.59, against 0.75 for a pure doublet), and no energy is corrected for that."]}, "run_times": ["ωB97X-D3(BJ) relaxations of a neutral species, with its vibrations, and its single points in four functionals and with spin–orbit coupling, and its ions at that structure, its Hartree–Fock orbitals and its dipole in small fields, in PySCF (19 atoms): 2,681 s on 8 vCPUs (AMD EPYC).", "ωB97X-D3(BJ) single points of a neutral and its cation, with the neutral's Hartree–Fock orbitals and G0W0 levels, in PySCF (19 atoms): 344 s on 8 vCPUs (AMD EPYC)."]}